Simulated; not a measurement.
{"formula": "Sr3PdIn3Sn2", "space_group": "P-62m", "property": "electric field gradients and quadrupole couplings", "method": {"name": "r²SCAN", "program": "our DFT code", "known_error": "In our tests on 74 crystals, 83 quadrupole couplings of various elements lay typically 10% from the measured ones, and within 25% four times in five, though small ones can be far off."}, "notes": ["The gradients are for atoms at rest. Vzz is the tensor's principal value of largest size. A coupling is the size of eQVzz/h, for the isotope's tabulated quadrupole moment Q (Stone, IAEA, INDC(NDS)-0833, 2021).", "Spin–orbit coupling is left out, which can move the gradients at and beside In and Sn. In our tests it moved some heavy elements' by next to nothing, and Bi's in Bi₂Se₃ by over half.", "The gradient at Pd is what is left of large parts that cancel. In our repeats of gradients over 0.3 × 10²¹ V/m² that passed our other checks, our DFT code's and VASP's sizes differed by over a quarter at 3 of 36 sites of Pd and 12 of 55 of Pt."], "caution": "Some of these results are doubtful; see the notes after them.", "structure": {"cell": {"a": 7.792, "c": 4.803}, "sites": [["Sr", "3f", 0.4055, 0, 0], ["Pd", "1a", 0, 0, 0], ["In", "3g", 0.7705, 0, 0.5], ["Sn", "2d", "1/3", "2/3", 0.5]], "relaxed_in": "r²SCAN", "starting_structure": "a calculated one from the Alexandria database"}, "values": {"sites": {"Sr": {"Vzz_1e21_V_per_m2": -1.78, "asymmetry": 0.35, "isotope": "87Sr", "quadrupole_coupling_size_MHz": 13.1, "highest_NQR_line_MHz": 2.17}, "Pd": {"Vzz_1e21_V_per_m2": -1.16, "asymmetry": 0.0, "isotope": "105Pd", "quadrupole_coupling_size_MHz": 18.6, "highest_NQR_line_MHz": 5.57}, "In": {"Vzz_1e21_V_per_m2": -8.59, "asymmetry": 0.02, "Vzz_axis": "along c", "isotope": "115In", "quadrupole_coupling_size_MHz": 160, "highest_NQR_line_MHz": 26.7}, "Sn": {"Vzz_1e21_V_per_m2": -26.5, "asymmetry": 0.0}}}, "ground_state": {"method": "r²SCAN", "program": "our DFT code", "energy_above_hull_meV_per_atom": 33, "magnetic_order": "none"}, "notes_on_the_results": {"notes": ["By Löwdin's projections, In's p orbital along the axis of Vzz holds 0.83 electrons, and the two across it 0.63 each on average. These counts move charge from anions to cations, so they compare only between sites with like neighbours, and to about 0.03 electron. In our tests an imbalance of under 0.2 electron followed the gradient poorly.", "At Sr, Pd and Sn, a coarser mesh of k-points may change the gradient by up to a quarter, or by 0.04 × 10²¹ V/m² where it is small."]}, "run_times": {"this_property": ["Our DFT code, r²SCAN single point with electric field gradients (9 atoms, 2,057 k-points): 23 s on 16 vCPUs (AMD EPYC).", "Our DFT code, r²SCAN single point with electric field gradients (9 atoms, 832 k-points): 42 s on 4 vCPUs (AMD EPYC).", "Our DFT code, r²SCAN single point (9 atoms, 539 k-points): 42 s on 4 vCPUs (AMD EPYC).", "Together these used 12 vCPU-minutes."]}}